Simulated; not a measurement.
{"formula": "Y2IrPd3Ga4", "space_group": "P-4m2", "property": "Mössbauer parameters", "of": {"nucleus": "193Ir"}, "method": {"name": "r²SCAN", "program": "dft", "known_error": "These runs use's own PAW data, which differ from the ground state's."}, "notes": ["Spin–orbit coupling is left out, which can move the gradients at and beside Ir. In our tests it moved some heavy elements' by next to nothing, and Bi's in Bi₂Se₃ by over half."], "values": {"sites": {"Ir": {"isomer_shift_mm_per_s": -0.09, "quadrupole_splitting_mm_per_s": 0.55, "Vzz_1e21_V_per_m2": 3.55, "asymmetry": 0, "Vzz_axis": "along c"}}}, "structure": {"cell": {"a": 4.184, "c": 10.359}, "sites": [["Y", "2g", 0, 0.5, 0.2432], ["Ir", "1a", 0, 0, 0], ["Pd", "1b", 0.5, 0.5, 0], ["Pd", "2g", 0, 0.5, 0.6348], ["Ga", "1c", 0.5, 0.5, 0.5], ["Ga", "1d", 0, 0, 0.5], ["Ga", "2g", 0, 0.5, 0.8703]], "relaxed_in": "r²SCAN", "starting_structure": "a calculated one from the Alexandria database"}, "ground_state": {"method": "r²SCAN", "program": "dft", "energy_above_hull_meV_per_atom": 28, "magnetic_order": "none"}, "notes_on_the_results": {"notes": ["The parameters are for atoms at rest. Velocities are for the γ ray of 73 keV. The splitting has the sign of eQVzz, for the ground level's tabulated quadrupole moment Q of +751 mb (Stone, IAEA, INDC(NDS)-0833, 2021).", "By Löwdin's projections in the DFT code, Ir's d orbitals hold 8.11 electrons, and dxy + dx²−y² − (dxz + dyz)/2 − dz² is −0.07, with z along the axis of Vzz. These counts move charge from anions to cations, so they compare only between sites with like neighbours, and to about 0.03 electron. A positive imbalance makes Vzz more positive, but uneven p orbitals, which aren't counted, often outweigh it.", "The isomer shift is against Ir metal, from the density at the nucleus by a straight line that is fitted to the measured shifts of 7 sites. So few sites make the known error itself unsure, and five of them are complex ions, which we calculated in salts of our own choice."]}, "run_times": {"this_property": ["r²SCAN single point with electric field gradients (10 atoms, 2,250 k-points): 2.8 min on 4 vCPUs (Intel Xeon).", "r²SCAN single point with electric field gradients on a coarser k-mesh as a check (10 atoms, 1,014 k-points): 2.0 min on 4 vCPUs (Intel Xeon).", "r²SCAN single point (10 atoms, 486 k-points): 40 s on 4 vCPUs (AMD EPYC).", "Together these used 22 vCPU-minutes."]}}